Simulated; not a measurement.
{"formula": "Ca2CuIrO6", "space_group": "C2/m", "property": "relaxed structure and formation energy", "method": {"name": "r²SCAN", "program": "dft", "known_error": "On oxides and halides in our tests, it missed measured formation enthalpies by 0.07 eV per atom and volumes by 1% on average. Its competing phases and elements may have used any of our builds. Put on one zero, their energies agreed within 0.13 meV per atom in nine of ten, but about one magnetic run in fifty ended in another state."}, "notes": ["A learned potential took the relaxation's first steps, and DFT finished it. No distortion of lower symmetry was looked for, except any that an order of spins or orbitals brings, so the crystal may be unstable against one.", "The values with spin–orbit coupling rest on a further run, with no atom moved and the spins started along c. All the others leave it out.", "The hull is built from a list of measured and predicted phases of these elements, in the same method. Most of those were relaxed by a learned potential and then loosely by DFT, which in a few left the potential's cell as it was.", "In our tests the cohesive energies of 22 transition metals missed by 0.4 eV per atom on average, and a compound carries its elements' errors in proportion.", "A label such as O1 counts that element's sites, in the structure's order.", "The formation energy is relative to fcc Ca, fcc Cu, fcc Ir and O₂ molecules.", "Its gap is called direct or indirect in the zone of the magnetic cell, which is twice as large as the crystal's primitive cell and folds its bands.", "Its two gaps alone don't show whether spin–orbit coupling has inverted the bands.", "The magnetic orders were compared without spin–orbit coupling, which is strong on Ir, and can change which is lowest.", "r²SCAN can choose the wrong magnetic order, or give one to a crystal that really has none."], "caution": "Some of these results are doubtful; see the notes after them.", "values": {"formation_energy_eV_per_atom": -1.802, "energy_above_hull_meV_per_atom": 53, "cohesive_energy_eV_per_atom": 5.02, "band_gap_eV": 0.21, "gap_is_direct": true, "least_direct_gap_eV": 0.21, "density_g_per_cm3": 6.05, "volume_Å3_per_atom": 11.85, "magnetic_order": "antiferromagnetic", "kind_of_order_is_decided_in_this_method": true, "net_moment_μB_per_formula_unit": 0.0, "formation_energy_with_spin_orbit_eV_per_atom": -1.81, "band_gap_with_spin_orbit_eV": 0.13, "dimensions_of_bonding": 3, "is_polar": false, "nearest_neighbours_Å": {"Ir–O": 1.91, "Cu–O": 1.94, "Ca–O": 2.26}, "neighbours": {"Ca": "7 O (5 at 2.26 to 2.38 and 2 at 2.74 Å) [1 more O at 3.03 Å]", "Cu": "6 O (4 at 1.94 and 2 at 2.53 Å)", "Ir": "6 O (2 at 1.91 and 4 at 1.94 Å) [IrO₆ octahedron, angles 87 to 93°]", "O1": "1 Ir at 1.91 Å, 3 Ca (1 at 2.26 and 2 at 2.74 Å) and 1 Cu at 2.53 Å", "O2": "1 Cu at 1.94 Å, 1 Ir at 1.94 Å (Cu–O–Ir 147°) and 2 Ca at 2.37 and 2.38 Å"}, "shortest_distances_of_other_pairs_Å": {"Ca–Ir": 3.23, "Ca–Cu": 3.3, "Ca–Ca": 3.51, "Cu–Ir": 3.72}, "lowest_mixture_of_other_formulas": [{"formula": "CaCu2O4", "space_group": "I4_1/a", "share_of_atoms": 0.35, "formation_energy_eV_per_atom": -1.502, "structure_is_from": "the Materials Project"}, {"formula": "Ca2Ir2O7", "space_group": "Fd-3m", "share_of_atoms": 0.275, "formation_energy_eV_per_atom": -1.795, "structure_is_from": "Alexandria"}, {"formula": "Ca5Ir3O12", "space_group": "P-62m", "share_of_atoms": 0.25, "formation_energy_eV_per_atom": -2.159, "structure_is_from": "OQMD"}, {"formula": "Ca3IrO6", "space_group": "R-3", "share_of_atoms": 0.125, "formation_energy_eV_per_atom": -2.364, "structure_is_from": "OQMD"}], "energy_above_that_mixture_meV_per_atom": 53}, "structure": {"cell": {"a": 9.865, "b": 5.282, "c": 5.226, "beta": 119.54}, "sites": [["Ca", "4i", 0.244, 0, 0.716], ["Cu", "2a", 0, 0, 0], ["Ir", "2d", 0, 0.5, 0.5], ["O", "4i", 0.2901, 0, 0.1849], ["O", "8j", 0.0648, 0.247, 0.3127]], "relaxed_in": "r²SCAN", "before_relaxation": {"source": "a calculated one from the Alexandria database", "space_group": "C2/m", "cell": {"a": 10.215, "b": 5.287, "c": 5.127, "beta": 116.27}, "sites": [["Ca", "4i", 0.2416, 0, 0.7094], ["Cu", "2a", 0, 0, 0], ["Ir", "2d", 0, 0.5, 0.5], ["O", "4i", 0.3031, 0, 0.1893], ["O", "8j", 0.0709, 0.2445, 0.3118]]}}, "notes_on_the_results": {"notes": ["Through its 7 O, Ca shares edges with 4 Ca, 3 Cu and 3 Ir, and corners with 2 Ca, 1 Cu and 1 Ir. Through its 6 O, Cu shares edges with 6 Ca, and corners with 2 Ca and 6 Ir. Through its 6 O, Ir shares edges with 6 Ca, and corners with 2 Ca and 6 Cu.", "Another structure of this formula, one from the Materials Project in space group P2_1/c, lies 25 meV per atom below the crystal. That structure has a formation energy of −1.826 eV per atom and 11.3 Å³ per atom, and is listed with 20 atoms in its primitive cell. On its own mesh of k-points, that structure's gap is zero in r²SCAN (a full calculation may find another magnetic order, and a gap that differs by about 1 eV).", "Without a U, the gap in r²SCAN of a compound with moments on an open d shell can be several times too narrow."]}, "run_times": {"relaxation_and_ground_state": ["The learned potential PET-MAD, first guess at the structure, which DFT may not use (10 atoms): 13 s on 4 vCPUs (AMD EPYC).", "r²SCAN single point (10 atoms, 75 k-points, spin-polarised): 24 s on 4 vCPUs (AMD EPYC).", "r²SCAN single point (20 atoms, 60 k-points, spin-polarised, light settings): 13 s on 16 vCPUs (AMD EPYC).", "r²SCAN relaxation, 4 runs (spin-polarised): from 23 s (10 atoms, 300 k-points, 7 steps) to 40 s (20 atoms, 90 k-points, 7 steps) on 16 vCPUs (AMD EPYC), summing to 1.9 min.", "r²SCAN single point, 10 runs (spin-polarised): from 8 s (20 atoms, 60 k-points, light settings) to 35 s (20 atoms, 168 k-points) on 16 vCPUs (AMD EPYC), summing to 2.1 min.", "r²SCAN single point, 5 runs (10 atoms, light settings): from 7 s (120 k-points) to 13 s (128 k-points, spin-polarised) on 4 vCPUs (AMD EPYC), summing to 55 s.", "r²SCAN single point with band energies, 3 runs (20 atoms, spin-polarised): from 10 s (60 k-points, bands at 14 k-points) to 35 s (168 k-points, bands at 165 k-points) on 16 vCPUs (AMD EPYC), summing to 62 s.", "r²SCAN+SOC single point with band energies, 2 runs (20 atoms, 60 k-points): 37 s (bands at 14 k-points) and 63 s (with a search for the band edges over many further k-points) on 16 vCPUs (AMD EPYC).", "Together these used 2.0 vCPU-hours."]}}